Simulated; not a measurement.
{"material": "amorphous SiO₂/largely crystalline HfO₂ with an oxide layer of Ge", "family": "dipole layers between amorphous silica and largely crystalline hafnia", "design": {"dopant": "Ge", "codopant": null, "share": 50}, "added_cations_1e14_per_cm2": {"Ge": 7.26}, "method": "Learned potentials made this structure. NEP89 quenched the two films, and PET-MAD relaxed them, and then, with every mass set to 25 u, melted the middle of the stack at 5000 K, held it at 3200 K for 4.5 ps, cooled it to 1400 K in 9 ps and then to 100 K, and relaxed it. r²SCAN at 500 eV (PAW, Γ point, dipole correction) then relaxed it for up to 12 steps, towards 0.12 eV/Å. Atoms tagged 0 stayed where the potentials put them, and those tagged 2 moved as one body. The undoped stacks' and crystalline oxides' values were calculated beforehand in the DFT code, with the same PAW files. A threshold shift is the vacuum step of a blank, which is the same stack with a layer of HfO₂, less this stack's.", "check_against_measurements": "This method missed its check: for six elements, differences between mean shifts were 0.32 V off, where 0.25 was allowed and predicting no change gives 0.44. That supports a large change's direction, and not its size. The other quantities are unchecked. No measured shift was compared for Ge.", "limits": "There is no silicon channel, gate metal or fixed charge, and the layer was put at the interface by hand. The potentials have no explicit long-range electrostatics. PET-MAD's energies favour large dipoles more than r²SCAN's do, so it probably exaggerates differences between layers. The slab's free faces can set its gap. The melt's height is fixed by an assumed volume for each oxide, which the added thickness mostly repeats.", "note": "This is one small glass. Its step scatters from glass to glass by 0.6 to 1.2 V, depending on the layer, so only the mean of many is a prediction. A state's shares are as the DFT code divides it among the atoms, and another division would give other shares.", "zero_of_the_shifts": "The blank only adds HfO₂ to HfO₂, which should shift nothing, yet its vacuum step lies 0.26 ± 0.05 V from that of the stack with no layer, for an unknown cause. So the zero of these shifts is unsure by about that much, and those from the blank were mostly more negative than the measured ones.", "threshold_shift_of_all_cells_V": {"mean": 0.011, "standard_error": 0.078, "cells": 122, "mean_from_the_stack_with_no_layer": 0.277}, "r2SCAN": {"vacuum_step_hafnia_less_silica_eV": -1.036, "slab_gap_eV": 3.312, "highest_filled_state_shares": {"Si": 0.0, "O": 0.96, "Hf": 0.04, "Ge": 0.0}, "lowest_empty_state_shares": {"Si": 0.01, "O": 0.59, "Hf": 0.13, "Ge": 0.28}, "threshold_shift_V": -0.472, "largest_force_left_eV_per_angstrom": 0.118, "dopants": {"Ge": {"effective_coordination_number": 3.99, "oxygen_bond_angstrom": 1.763, "share_of_its_oxygens_on_Si": 0.22, "share_of_its_oxygens_on_Hf": 0.7}}, "Si_O_Si_bridges": 44, "oxygens_on_one_Si": 8, "O_O_bonds": 0}, "structure_from_the_learned_potentials": {"cell_angstrom": [10.5, 10.5, 29.0], "elements": "Si O O O O O O Si O Si O O Si O Si Si O O O O O O O Si O Si Si Si O Si O O Si O Si O O O Si Si O O O O O O Si Si O O O O O O Si Si O O O O O Si Si O O O O Si O Si O Si O Hf Hf O Hf Hf Hf O O Hf Hf O O Hf Hf O Hf O O O O O O O Hf O Hf Hf O O O Hf O O O O O O Hf O O Hf O O O Hf O O O Hf O O O Hf O Hf O O O O O O O Hf Hf O Hf Hf O O O O Ge O Ge O O O O O O Ge O O O O O Ge Ge Ge O O Ge O Ge O", "tags": "000101010101000101100110101010011100000101101001111000110010110010111110122221212221221211212122211112212211221111111222222112211121212112212111111111111111111111111111", "positions_angstrom": [[4.192, 7.309, 6.186], [10.113, 2.678, 6.862], [5.676, 0.878, 5.064], [4.183, 4.943, 12.078], [7.445, 2.252, 6.569], [4.147, 7.681, 12.012], [2.158, 2.069, 6.34], [5.156, 8.894, 11.537], [2.629, 6.923, 5.958], [2.174, 2.264, 13.74], [1.363, 6.406, 8.286], [2.244, 6.279, 10.786], [7.486, 5.762, 8.52], [6.693, 7.176, 8.407], [5.198, 10.013, 5.883], [8.368, 0.298, 9.712], [8.448, 8.192, 6.319], [7.784, 5.072, 9.961], [8.862, 7.731, 11.741], [10.499, 6.681, 5.919], [5.989, 3.708, 5.196], [3.25, 2.922, 10.603], [0.336, 7.975, 10.041], [3.377, 1.341, 7.136], [9.495, 10.184, 10.713], [1.363, 6.176, 6.658], [0.082, 2.27, 11.824], [5.959, 2.256, 5.946], [4.872, 10.481, 11.814], [1.162, 3.162, 7.022], [6.44, 9.789, 6.904], [8.466, 5.141, 12.483], [0.933, 6.479, 9.848], [9.381, 3.14, 11.188], [8.837, 1.728, 7.166], [5.156, 6.067, 5.826], [8.263, 9.516, 8.722], [6.666, 4.734, 7.566], [5.213, 7.354, 9.024], [8.994, 4.722, 11.012], [4.788, 8.552, 5.28], [5.587, 2.608, 11.654], [4.724, 6.119, 9.913], [4.737, 2.256, 7.046], [7.083, 0.701, 10.596], [1.644, 3.34, 8.577], [6.424, 5.077, 5.972], [6.107, 1.074, 11.826], [6.9, 0.988, 13.239], [3.637, 2.778, 13.317], [9.102, 5.742, 15.211], [8.926, 6.031, 7.837], [8.643, 1.626, 8.774], [3.774, 10.405, 6.552], [4.15, 3.33, 11.883], [7.809, 7.967, 12.967], [4.245, 7.67, 7.783], [7.83, 5.786, 5.471], [5.248, 8.695, 9.933], [1.404, 4.589, 6.335], [5.741, 9.16, 14.997], [10.034, 8.732, 11.206], [8.938, 6.659, 6.326], [8.978, 0.225, 6.554], [9.96, 1.118, 12.839], [2.813, 1.052, 8.633], [10.336, 5.428, 10.428], [2.177, 2.209, 9.63], [0.97, 1.668, 10.576], [3.783, 6.272, 11.246], [6.586, 8.686, 12.234], [8.029, 9.513, 7.112], [5.262, 5.935, 17.237], [9.537, 1.538, 23.51], [4.289, 9.371, 22.409], [0.79, 7.932, 23.933], [6.038, 1.536, 23.51], [5.854, 7.291, 15.533], [9.537, 6.787, 23.508], [4.456, 2.127, 20.389], [2.539, 8.255, 22.116], [7.787, 9.374, 22.412], [2.539, 6.784, 23.506], [6.392, 6.836, 19.53], [0.785, 5.492, 23.875], [0.788, 4.121, 22.407], [0.343, 8.295, 18.639], [7.783, 5.494, 23.882], [0.939, 2.899, 18.551], [0.757, 4.324, 20.26], [7.789, 2.686, 23.936], [1.985, 9.252, 17.636], [6.038, 3.007, 22.12], [9.304, 9.611, 18.068], [7.789, 7.936, 23.936], [4.288, 7.932, 23.934], [7.787, 4.124, 22.41], [0.569, 8.984, 12.446], [9.051, 9.184, 15.941], [6.39, 2.546, 19.788], [7.856, 9.473, 20.282], [2.538, 3.004, 22.115], [4.286, 2.683, 23.934], [1.732, 0.687, 16.46], [7.783, 0.245, 23.884], [9.526, 0.285, 21.925], [7.789, 4.223, 20.217], [8.646, 8.802, 14.067], [0.791, 2.683, 23.934], [2.534, 0.28, 21.924], [2.419, 5.582, 19.832], [7.521, 8.074, 16.717], [5.197, 8.817, 17.581], [7.408, 8.324, 18.775], [2.349, 4.446, 18.225], [2.127, 0.66, 13.338], [10.013, 4.711, 17.878], [0.789, 9.371, 22.408], [9.537, 8.259, 22.121], [6.033, 0.284, 21.924], [0.785, 0.242, 23.877], [4.288, 4.122, 22.407], [2.535, 5.53, 21.923], [5.461, 1.068, 18.296], [6.112, 2.146, 15.714], [6.038, 6.784, 23.509], [6.032, 5.533, 21.922], [3.158, 5.582, 16.55], [2.544, 1.539, 18.298], [0.301, 1.845, 20.012], [4.289, 0.241, 23.88], [0.164, 1.58, 17.333], [6.039, 8.257, 22.121], [4.409, 4.875, 20.001], [9.526, 5.534, 21.923], [9.476, 5.372, 19.821], [9.502, 0.402, 19.832], [9.538, 3.008, 22.121], [2.538, 1.535, 23.507], [5.533, 0.077, 16.341], [4.288, 5.49, 23.879], [1.811, 2.299, 15.294], [8.977, 7.132, 19.046], [0.791, 6.739, 19.768], [3.922, 0.982, 19.237], [3.683, 0.309, 16.132], [5.616, 5.462, 18.891], [4.001, 3.855, 16.104], [1.356, 5.439, 15.799], [7.917, 1.526, 19.48], [3.953, 6.882, 15.304], [6.485, 4.915, 15.228], [7.947, 0.432, 15.771], [5.687, 3.783, 16.326], [0.506, 9.477, 20.196], [8.42, 3.197, 14.39], [3.139, 6.999, 18.42], [1.106, 3.09, 12.797], [0.379, 10.077, 15.195], [7.554, 1.737, 14.651], [3.567, 8.71, 18.262], [10.3, 5.773, 16.432], [10.337, 7.546, 16.71], [3.794, 9.739, 19.709], [0.57, 10.384, 13.444], [7.088, 6.754, 13.844], [7.973, 4.958, 14.156], [6.207, 3.827, 18.117]]}, "structure_after_r2SCAN": {"cell_angstrom": [10.5, 10.5, 29.0], "elements": "Si O O O O O O Si O Si O O Si O Si Si O O O O O O O Si O Si Si Si O Si O O Si O Si O O O Si Si O O O O O O Si Si O O O O O O Si Si O O O O O Si Si O O O O Si O Si O Si O Hf Hf O Hf Hf Hf O O Hf Hf O O Hf Hf O Hf O O O O O O O Hf O Hf Hf O O O Hf O O O O O O Hf O O Hf O O O Hf O O O Hf O O O Hf O Hf O O O O O O O Hf Hf O Hf Hf O O O O Ge O Ge O O O O O O Ge O O O O O Ge Ge Ge O O Ge O Ge O", "tags": "000101010101000101100110101010011100000101101001111000110010110010111110122221212221221211212122211112212211221111111222222112211121212112212111111111111111111111111111", "positions_angstrom": [[4.192, 7.309, 6.186], [10.113, 2.678, 6.862], [5.676, 0.878, 5.064], [4.196, 4.983, 12.067], [7.445, 2.252, 6.569], [4.194, 7.728, 12.006], [2.158, 2.069, 6.34], [5.173, 8.958, 11.501], [2.629, 6.923, 5.958], [2.226, 2.364, 13.646], [1.363, 6.406, 8.286], [2.263, 6.338, 10.792], [7.486, 5.762, 8.52], [6.693, 7.176, 8.407], [5.198, 10.013, 5.883], [8.377, 0.304, 9.702], [8.448, 8.192, 6.319], [7.78, 5.093, 9.962], [8.914, 7.817, 11.703], [10.499, 6.681, 5.919], [5.989, 3.708, 5.196], [3.278, 2.96, 10.556], [0.4, 8.044, 10.013], [3.377, 1.341, 7.136], [9.542, 10.247, 10.682], [1.363, 6.176, 6.658], [0.116, 2.352, 11.776], [5.959, 2.256, 5.946], [4.879, 10.548, 11.782], [1.162, 3.162, 7.022], [6.44, 9.789, 6.904], [8.502, 5.236, 12.444], [0.961, 6.532, 9.844], [9.411, 3.21, 11.142], [8.837, 1.728, 7.166], [5.156, 6.067, 5.826], [8.263, 9.516, 8.722], [6.666, 4.734, 7.566], [5.213, 7.354, 9.024], [9.014, 4.786, 10.988], [4.788, 8.552, 5.28], [5.634, 2.673, 11.55], [4.73, 6.13, 9.919], [4.737, 2.256, 7.046], [7.106, 0.704, 10.594], [1.644, 3.34, 8.577], [6.424, 5.077, 5.972], [6.12, 1.136, 11.789], [6.888, 1.122, 13.219], [3.717, 2.799, 13.245], [9.151, 5.937, 15.128], [8.926, 6.031, 7.837], [8.643, 1.626, 8.774], [3.774, 10.405, 6.552], [4.199, 3.378, 11.815], [7.855, 8.111, 12.907], [4.245, 7.67, 7.783], [7.83, 5.786, 5.471], [5.234, 8.719, 9.904], [1.404, 4.589, 6.335], [5.784, 9.319, 14.886], [10.093, 8.803, 11.17], [8.938, 6.659, 6.326], [8.978, 0.225, 6.554], [9.987, 1.227, 12.812], [2.813, 1.052, 8.633], [10.346, 5.508, 10.417], [2.198, 2.22, 9.617], [0.993, 1.685, 10.56], [3.801, 6.322, 11.253], [6.631, 8.797, 12.15], [8.029, 9.513, 7.112], [5.277, 6.138, 17.171], [9.58, 1.837, 23.394], [4.332, 9.67, 22.293], [0.833, 8.231, 23.818], [6.08, 1.835, 23.395], [5.887, 7.466, 15.465], [9.58, 7.086, 23.393], [4.492, 2.36, 20.27], [2.582, 8.554, 22.001], [7.829, 9.673, 22.296], [2.581, 7.083, 23.39], [6.405, 7.092, 19.416], [0.827, 5.791, 23.76], [0.831, 4.42, 22.292], [0.392, 8.525, 18.558], [7.826, 5.793, 23.767], [0.991, 3.13, 18.438], [0.813, 4.574, 20.149], [7.832, 2.985, 23.82], [2.02, 9.473, 17.53], [6.081, 3.306, 22.005], [9.358, 9.83, 17.958], [7.832, 8.235, 23.821], [4.33, 8.232, 23.819], [7.829, 4.423, 22.294], [0.622, 9.075, 12.409], [9.088, 9.347, 15.862], [6.434, 2.776, 19.71], [7.906, 9.742, 20.17], [2.581, 3.303, 22.0], [4.328, 2.982, 23.819], [1.758, 0.886, 16.371], [7.826, 0.544, 23.769], [9.569, 0.584, 21.809], [7.802, 4.498, 20.094], [8.683, 8.99, 13.977], [0.833, 2.982, 23.818], [2.576, 0.579, 21.808], [2.46, 5.826, 19.722], [7.545, 8.267, 16.646], [5.207, 9.025, 17.458], [7.458, 8.556, 18.695], [2.414, 4.68, 18.121], [2.154, 0.758, 13.267], [10.07, 4.927, 17.785], [0.831, 9.67, 22.292], [9.579, 8.558, 22.005], [6.076, 0.583, 21.809], [0.827, 0.541, 23.762], [4.33, 4.421, 22.292], [2.577, 5.829, 21.807], [5.502, 1.264, 18.171], [6.167, 2.322, 15.63], [6.081, 7.084, 23.394], [6.075, 5.832, 21.807], [3.205, 5.76, 16.434], [2.598, 1.767, 18.175], [0.325, 2.115, 19.906], [4.331, 0.541, 23.764], [0.204, 1.82, 17.227], [6.082, 8.556, 22.005], [4.45, 5.103, 19.92], [9.568, 5.833, 21.808], [9.527, 5.611, 19.714], [9.544, 0.656, 19.708], [9.58, 3.308, 22.005], [2.581, 1.834, 23.392], [5.555, 0.256, 16.209], [4.33, 5.79, 23.763], [1.838, 2.468, 15.185], [9.018, 7.374, 18.983], [0.823, 6.975, 19.68], [3.978, 1.211, 19.117], [3.714, 0.512, 16.005], [5.674, 5.674, 18.812], [4.05, 4.042, 15.974], [1.403, 5.62, 15.686], [7.97, 1.794, 19.342], [3.994, 7.085, 15.214], [6.542, 5.09, 15.189], [7.99, 0.591, 15.702], [5.728, 3.94, 16.245], [0.553, 9.744, 20.08], [8.47, 3.359, 14.346], [3.16, 7.236, 18.331], [1.171, 3.192, 12.693], [0.416, 10.227, 15.14], [7.618, 1.894, 14.585], [3.597, 8.936, 18.163], [10.358, 5.961, 16.333], [10.379, 7.724, 16.642], [3.834, 9.972, 19.603], [0.601, 10.483, 13.39], [7.144, 6.906, 13.786], [8.014, 5.118, 14.115], [6.233, 4.028, 18.023]]}, "run_times": ["melt and quench of 2 cells with the learned potential PET-MAD, 64 runs (168 atoms): 2,081 to 5,471 s each on 4 vCPUs (AMD EPYC, Intel Xeon).", "r²SCAN relaxation, 127 runs (168 atoms): 105 to 749 s each on 16 vCPUs (AMD EPYC, Intel Xeon).", "HSE06 single point, 4 runs (168 atoms): 431 to 1,491 s each on 16 vCPUs (AMD EPYC, Intel Xeon)."]}